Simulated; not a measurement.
{"material": "amorphous Sc₀.₆La₀.₄O₁.₅ on Si", "family": "amorphous insulators on silicon, germanium and other cubic channels", "design": {"channel": "Si", "host": "Sc", "guest": "La", "share": 0.4, "nitrogen": 0}, "what": "one cell of amorphous Sc₀.₆La₀.₄O₁.₅", "formula": "La16Sc24O60", "method": "Quenched from the melt with the learned potential PET-MAD, which also gave the vibrations, and relaxed with its cell in r²SCAN (our DFT code). The gap with vibrations is from one snapshot, so its difference from the gap at rest is noisy. A gap is at Γ. It passes over one filled level for every 20 anions, and up to as many empty ones that are spread over fewer than ten atoms. The optical permittivity is from r²SCAN in VASP.", "check_against_measurements": {"summary": "This method failed its check, against internal photoemission from one group on 12 channels and photoemission from seven groups on silicon. Between channels, a change in the insulator's conduction edge over the channel's valence edge was 0.68 eV off (root mean square), where 0.5 was allowed and predicting no change gives 0.70. A change of insulator was 0.69 eV off for electrons, against 0.64, and 0.87 for holes, against 0.92. Without silica, both were about twice as far off as predicting no change. Against internal photoemission, the conduction edges of insulators other than silica lay 0.5 eV too low on silicon, on average, and 0.5 eV too high on germanium. Barriers for holes were 0.7 eV too high on average, and Al₂O₃'s and HfO₂'s on silicon 0.9 to 2.3 eV too high. Nine of the alloy channels weren't compared, SiGe among them. The channel's gap, which the barrier for electrons subtracts, is unchecked, as are the density, the permittivity and the bonds.", "properties": {}}, "caveats": ["By our own rule, a cell is partly crystallised if its cations' strongest Bragg peak is over half a perfect crystal's. Glassy ones have 0.15 to 0.4 of it, and some lie between.", "The hybrid's gaps of these glasses can miss those of real films by about 2 eV either way. Silica's is 9.9 eV against a measured 8.9 (Afanas'ev and Stesmans, 2000)."], "quench_ps": 14.4, "partly_crystallised": false, "density_g_cm3": 4.857, "optical_permittivity_zz": 4.271, "gap_ev": {"r2scan": 4.06, "hse06": 5.117, "dielectric_dependent_pbe0": 5.723, "dielectric_dependent_pbe0_with_vibrations": 5.258}, "cations": {"La": {"anions_around": 6.875, "median_bond_angstrom": 2.497}, "Sc": {"anions_around": 5.542, "median_bond_angstrom": 2.095}}, "largest_force_left_ev_angstrom": 0.035, "structure_from_learned_potential": {"lattice_angstrom": [[11.408, 0.0, 0.0], [0.0, 11.408, 0.0], [0.0, 0.0, 11.408]], "sites_fractional": [["La", 0.5081, 0.0859, 0.5852], ["O", 0.9856, 0.5505, 0.5253], ["O", 0.6072, 0.9445, 0.4838], ["Sc", 0.6697, 0.3904, 0.6248], ["La", 0.3228, 0.8312, 0.615], ["Sc", 0.5578, 0.6172, 0.5095], ["Sc", 0.5105, 0.406, 0.2465], ["Sc", 0.3236, 0.6025, 0.3207], ["O", 0.7604, 0.3027, 0.0256], ["O", 0.2214, 0.6533, 0.6719], ["O", 0.0697, 0.7259, 0.996], ["Sc", 0.691, 0.8726, 0.0455], ["O", 0.1192, 0.8092, 0.5357], ["Sc", 0.4174, 0.2154, 0.9935], ["O", 0.598, 0.5211, 0.146], ["Sc", 0.8829, 0.7118, 0.9208], ["Sc", 0.9858, 0.8847, 0.6333], ["O", 0.8422, 0.0004, 0.6269], ["La", 0.9379, 0.4326, 0.6965], ["Sc", 0.9876, 0.7316, 0.1586], ["O", 0.4719, 0.5052, 0.393], ["O", 0.6652, 0.2066, 0.6287], ["Sc", 0.2731, 0.4973, 0.0549], ["O", 0.4765, 0.8194, 0.9775], ["Sc", 0.9721, 0.9885, 0.0406], ["La", 0.1064, 0.4295, 0.3084], ["O", 0.749, 0.3798, 0.7758], ["O", 0.6275, 0.033, 0.9904], ["Sc", 0.027, 0.1433, 0.8138], ["La", 0.7002, 0.1581, 0.1666], ["La", 0.2569, 0.8638, 0.0532], ["O", 0.1177, 0.0289, 0.9516], ["Sc", 0.8322, 0.1644, 0.5655], ["O", 0.3404, 0.671, 0.1454], ["La", 0.1723, 0.8816, 0.3539], ["La", 0.1664, 0.1442, 0.5587], ["O", 0.2894, 0.3309, 0.9858], ["La", 0.5206, 0.8588, 0.3165], ["O", 0.2495, 0.8275, 0.8419], ["O", 0.6766, 0.9666, 0.2273], ["La", 0.386, 0.5669, 0.7634], ["O", 0.3375, 0.9573, 0.2296], ["O", 0.8253, 0.154, 0.3892], ["O", 0.8191, 0.3518, 0.5346], ["O", 0.6203, 0.7539, 0.1538], ["Sc", 0.134, 0.6334, 0.5158], ["Sc", 0.8001, 0.3484, 0.3614], ["O", 0.716, 0.5695, 0.5838], ["O", 0.2111, 0.5356, 0.8848], ["O", 0.5077, 0.4646, 0.6214], ["O", 0.9738, 0.7751, 0.7726], ["O", 0.5426, 0.2729, 0.8916], ["Sc", 0.1294, 0.6982, 0.8321], ["O", 0.2409, 0.499, 0.4549], ["O", 0.655, 0.7056, 0.3913], ["Sc", 0.3704, 0.4021, 0.5263], ["La", 0.7164, 0.1575, 0.8395], ["O", 0.105, 0.0028, 0.6966], ["O", 0.8059, 0.5166, 0.3316], ["O", 0.915, 0.5469, 0.8627], ["O", 0.0805, 0.8882, 0.1708], ["O", 0.4523, 0.5374, 0.9548], ["O", 0.3764, 0.7406, 0.4201], ["O", 0.8564, 0.6101, 0.088], ["O", 0.3031, 0.0066, 0.4778], ["O", 0.9066, 0.083, 0.1683], ["Sc", 0.4943, 0.6677, 0.0646], ["O", 0.2091, 0.1845, 0.7717], ["La", 0.9433, 0.4214, 0.0269], ["La", 0.699, 0.825, 0.6813], ["O", 0.8918, 0.0829, 0.9056], ["La", 0.6437, 0.44, 0.9459], ["O", 0.8537, 0.7908, 0.5411], ["La", 0.8135, 0.9237, 0.3842], ["O", 0.1522, 0.2181, 0.341], ["O", 0.3636, 0.0497, 0.9593], ["O", 0.9805, 0.2172, 0.6511], ["Sc", 0.985, 0.1501, 0.3038], ["O", 0.3845, 0.2369, 0.4768], ["O", 0.1451, 0.6636, 0.3259], ["Sc", 0.8336, 0.633, 0.4639], ["O", 0.3883, 0.9915, 0.726], ["O", 0.326, 0.4396, 0.2226], ["O", 0.1081, 0.4873, 0.1212], ["O", 0.8756, 0.7427, 0.2975], ["Sc", 0.2397, 0.0167, 0.8238], ["O", 0.4752, 0.2361, 0.1574], ["O", 0.6422, 0.3065, 0.3063], ["La", 0.3379, 0.1527, 0.2937], ["O", 0.9414, 0.3206, 0.2553], ["O", 0.0253, 0.019, 0.4242], ["Sc", 0.2063, 0.3505, 0.8321], ["O", 0.286, 0.3991, 0.6829], ["O", 0.7195, 0.7736, 0.8861], ["O", 0.6147, 0.9936, 0.7523], ["Sc", 0.736, 0.6329, 0.2224], ["O", 0.8672, 0.8458, 0.0567], ["O", 0.5005, 0.7196, 0.6482], ["Sc", 0.4959, 0.9611, 0.8811], ["O", 0.0323, 0.3211, 0.8616]]}, "structure_after_r2scan": {"lattice_angstrom": [[11.239, 0.166, 0.297], [0.166, 11.268, 0.153], [0.297, 0.153, 11.517]], "sites_fractional": [["La", 0.5235, 0.0837, 0.5758], ["O", 0.9892, 0.5558, 0.5214], ["O", 0.5977, 0.9484, 0.4567], ["Sc", 0.6781, 0.3872, 0.6207], ["La", 0.315, 0.834, 0.6142], ["Sc", 0.5473, 0.6182, 0.5031], ["Sc", 0.5164, 0.4101, 0.2339], ["Sc", 0.3263, 0.5982, 0.3176], ["O", 0.7676, 0.336, 0.0346], ["O", 0.2191, 0.6483, 0.6768], ["O", 0.0506, 0.7311, 0.9936], ["Sc", 0.6543, 0.9026, 0.0589], ["O", 0.1127, 0.8046, 0.5329], ["Sc", 0.4419, 0.207, 0.9883], ["O", 0.6081, 0.5313, 0.141], ["Sc", 0.8696, 0.7035, 0.9349], ["Sc", 0.9814, 0.8913, 0.6379], ["O", 0.8863, 0.0484, 0.7011], ["La", 0.9448, 0.4376, 0.6998], ["Sc", 0.018, 0.694, 0.1685], ["O", 0.4755, 0.4992, 0.3868], ["O", 0.6787, 0.2016, 0.6208], ["Sc", 0.2755, 0.4825, 0.0498], ["O", 0.4951, 0.8366, 0.9851], ["Sc", 0.9579, 0.9722, 0.042], ["La", 0.0844, 0.4365, 0.3274], ["O", 0.7598, 0.3681, 0.7643], ["O", 0.5935, 0.0638, 0.9772], ["Sc", 0.0103, 0.1358, 0.8135], ["La", 0.7163, 0.1757, 0.1514], ["La", 0.2648, 0.8718, 0.0553], ["O", 0.0978, 0.0135, 0.9367], ["Sc", 0.8615, 0.1694, 0.5645], ["O", 0.3678, 0.7077, 0.1737], ["La", 0.1538, 0.8868, 0.3536], ["La", 0.18, 0.1439, 0.5604], ["O", 0.2885, 0.3173, 0.9886], ["La", 0.4943, 0.8574, 0.3127], ["O", 0.262, 0.8161, 0.847], ["O", 0.6477, 0.9863, 0.2126], ["La", 0.3847, 0.5562, 0.7683], ["O", 0.3237, 0.9719, 0.2209], ["O", 0.8227, 0.1581, 0.3934], ["O", 0.831, 0.3542, 0.5269], ["O", 0.6218, 0.7616, 0.1629], ["Sc", 0.1422, 0.6309, 0.5209], ["Sc", 0.7984, 0.348, 0.3579], ["O", 0.7183, 0.5785, 0.5873], ["O", 0.1956, 0.5246, 0.8909], ["O", 0.5108, 0.4618, 0.6123], ["O", 0.9628, 0.7658, 0.772], ["O", 0.5456, 0.2931, 0.8779], ["Sc", 0.1266, 0.7007, 0.8371], ["O", 0.2373, 0.4857, 0.4528], ["O", 0.6594, 0.7034, 0.3894], ["Sc", 0.3739, 0.3974, 0.5256], ["La", 0.7181, 0.15, 0.8274], ["O", 0.1311, 0.9775, 0.6836], ["O", 0.831, 0.5195, 0.3338], ["O", 0.8948, 0.5326, 0.8763], ["O", 0.0824, 0.87, 0.1665], ["O", 0.4324, 0.5488, 0.9676], ["O", 0.3824, 0.7197, 0.4366], ["O", 0.8685, 0.6159, 0.098], ["O", 0.3096, 0.9921, 0.4597], ["O", 0.9053, 0.0506, 0.194], ["Sc", 0.5088, 0.673, 0.0642], ["O", 0.1971, 0.1746, 0.7678], ["La", 0.9575, 0.4161, 0.0314], ["La", 0.6931, 0.7723, 0.7022], ["O", 0.8808, 0.1133, 0.9452], ["La", 0.6644, 0.4645, 0.9275], ["O", 0.8411, 0.8137, 0.5457], ["La", 0.7933, 0.9256, 0.3655], ["O", 0.1494, 0.2201, 0.3419], ["O", 0.3527, 0.0519, 0.9481], ["O", 0.0047, 0.2394, 0.6367], ["Sc", 0.984, 0.1462, 0.3071], ["O", 0.3853, 0.2299, 0.4783], ["O", 0.1468, 0.665, 0.3294], ["Sc", 0.8375, 0.6446, 0.461], ["O", 0.3921, 0.9953, 0.715], ["O", 0.3319, 0.4467, 0.2154], ["O", 0.1038, 0.5178, 0.1418], ["O", 0.8836, 0.7485, 0.2955], ["Sc", 0.2359, 0.0103, 0.8203], ["O", 0.4872, 0.2445, 0.15], ["O", 0.6461, 0.31, 0.2995], ["La", 0.3436, 0.1601, 0.2895], ["O", 0.9388, 0.3109, 0.2425], ["O", 0.0117, 0.03, 0.4524], ["Sc", 0.2069, 0.3344, 0.8352], ["O", 0.2884, 0.3925, 0.6858], ["O", 0.6908, 0.682, 0.8896], ["O", 0.6283, 0.9703, 0.748], ["Sc", 0.7396, 0.6358, 0.2256], ["O", 0.8219, 0.8686, 0.009], ["O", 0.4974, 0.7122, 0.6545], ["Sc", 0.4903, 0.963, 0.8644], ["O", 0.0298, 0.3153, 0.8607]]}, "run_times": ["r²SCAN and HSE06 on the channel's crystal in our DFT code (8 atoms): 26 s on 16 vCPUs (Intel Xeon).", "melt, quench and vibrations of the glass with PET-MAD, 6 runs (100 atoms): 1,692 to 2,012 s each on 4 vCPUs (AMD EPYC).", "r²SCAN relaxation of the glass in our DFT code, 6 runs (100 atoms): 200 to 399 s each on 16 vCPUs (AMD EPYC, Intel Xeon).", "levels of the glass in our DFT code, once with HSE06 and twice with dielectric-dependent PBE0, 6 runs (100 atoms): 235 to 506 s each on 16 vCPUs (AMD EPYC, Intel Xeon).", "melt and quench of the insulator on the channel with PET-MAD, 10 runs (214 atoms): 553 to 5,271 s each on 16 vCPUs (AMD EPYC, Intel Xeon).", "r²SCAN relaxation of the stack in our DFT code, 10 runs (214 atoms): 145 to 315 s each on 16 vCPUs (AMD EPYC, Intel Xeon)."]}